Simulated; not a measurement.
{"material": "Fm-3m Al(111) on R-3m Sb(0001)", "family": "joints between two conductors", "design": {"substrate": "Sb", "film": "Al", "fit": 1}, "method": "One abrupt interface between two stoichiometric slabs in vacuum, at 0 K, with the film strained to the substrate. Each crystal was relaxed beforehand in r²SCAN+rVV10 in VASP. The learned potential PET-MAD ranked its faces and endings, and with D3 chose the arrangement, and but for a ferromagnet set the film's thinning and inner displacements and each slab's far face, which DFT holds as they are. r²SCAN+rVV10 in our DFT code (PAW, 480 eV, dipole correction) relaxed up to 6 Å on each side of the interface, and the same atoms of each slab alone, for up to three pairs of endings. The values are those of the pair with the highest work of separation less what its two cuts cost in the potential.", "check_against_measurements": {"summary": "The works were compared with published values for 30 pairs. The 6 pairs of solid elements, whose values rest on estimated surface energies, were 0.27 J/m² off (root mean square), but the 24 of a metal on a carbide, nitride or boride, mostly measured as liquid drops and then raised by 28% (the median by which the solid metals' calculated surface energies exceed their liquids' measured surface tensions), were 1.3 J/m² too high on average, and their differences hardly beat predicting none (1.15 against 1.26 J/m²). The work functions of 41 faces, nearly all of elements, were 0.31 eV off, and 0.11 eV too low on average. Works between other compounds, and the distance, are unchecked. About a fifth of the library was added after this comparison: most of its magnets, ordered alloys and semimetals, every crystal of over 24 atoms, and those with Pr, Nd or a noble gas.", "properties": {"work of separation": {"bar": "missed, with an error in a change of 1.18 J/m², against a bar of 0.45 and 1.44 for predicting no change", "least_change_taken_as_resolved": "1.45 J/m²"}, "contact potential": {"bar": "missed, with an error in a change of 0.41 eV, against a bar of 0.30 and 0.82 for predicting no change", "least_change_taken_as_resolved": "0.45 eV"}}}, "warnings": ["Nothing tests whether the two crystals would react, or whether this interface could be grown. Other faces, endings or oxygen contents can give very different values."], "substrate": {"formula": "Sb", "space_group": "R-3m", "lattice_lengths_A": [4.33, 4.33, 11.337], "face": "(0001)", "cells_in_the_ending": 1, "outer_planes_before_relaxing": "Sb, Sb at 1.5 Å", "bare_work_function_eV": 4.25}, "film": {"formula": "Al", "space_group": "Fm-3m", "lattice_lengths_A": [3.978, 3.978, 3.978], "face": "(111)", "cells_in_the_ending": 1, "outer_planes_before_relaxing": "Al, Al at 2.3 Å", "bare_work_function_eV": 4.15}, "fit": "7 cells of Al(111) on 3 of Sb(0001), with [2-31] along [10-10], in 48.7 Å² and 66 atoms; the film is strained by +0.8% and +0.8% in the plane and −0.4% along its normal", "values": {"work_of_separation_J_per_m2": 0.7, "shortest_distance_across_A": 2.78, "contact_potential_eV": -0.1}, "standard_errors": {}, "definitions": {"work_of_separation_J_per_m2": "The energy to part the interface into two relaxed slabs, with the film still strained.", "shortest_distance_across_A": "The shortest distance between an atom of the substrate and one of the film.", "contact_potential_eV": "The film's work function less the substrate's, on the bare faces that join."}, "search": ["the learned potential PET-MAD, with D3's dispersion, relaxed 32 placings, and has a work of separation of 0.91 J/m² for this one", "Sb ends, before relaxing and in one cell of its face, in Sb, Sb at 1.5 Å"], "other_endings": [], "bonding": "shortest distance across 2.78 Å (Al–Sb, the film's atom first); contacts within 1.17 times their covalent radii and 0.7 Å of both atoms' shortest: Al–Sb 14.4 per nm² at 2.78–3.03 Å", "structure": {"cell_A": [[0.0, 7.499, 0.0], [-6.494, -3.75, 0.0], [0.0, 0.0, 40.32]], "symbols": "Sb Sb Sb Sb Sb Sb Sb Sb Sb Sb Sb Sb Sb Sb Sb Sb Sb Sb Sb Sb Sb Sb Sb Sb Al Al Al Al Al Al Al Al Al Al Al Al Al Al Al Al Al Al Al Al Al Al Al Al Al Al Al Al Al Al Al Al Al Al Al Al Al Al Al Al Al Al", "substrate_atoms": 24, "positions_from_the_learned_potential_A": [[-4.33, 0.01, 6.75], [-2.16, 1.25, 8.25], [-4.32, 2.5, 10.57], [-2.16, 3.75, 12.06], [-2.16, 1.25, 14.32], [-4.33, 2.52, 15.85], [-4.33, 0.04, 17.99], [-2.17, 1.25, 19.67], [-6.49, -3.74, 6.75], [-4.33, -2.49, 8.25], [-6.49, -1.25, 10.57], [-4.33, -0.0, 12.06], [-4.33, 5.0, 14.32], [-6.47, -1.27, 15.85], [-0.03, -0.01, 17.99], [-4.33, 5.0, 19.35], [-2.16, 3.75, 6.75], [-6.49, 1.25, 8.25], [-2.16, -1.25, 10.57], [-0.0, 7.5, 12.06], [-6.49, 1.25, 14.32], [-2.19, 6.23, 15.85], [-2.14, 3.73, 17.99], [-0.0, 5.0, 19.7], [-6.49, 1.25, 33.57], [-1.24, 3.93, 31.26], [-1.55, 5.54, 28.98], [-0.0, 5.0, 26.7], [-1.23, 3.94, 24.41], [-1.6, 5.55, 22.11], [-3.71, 1.79, 33.57], [-4.95, 0.72, 31.26], [-5.26, 2.33, 28.98], [-3.72, 1.79, 26.7], [-4.96, 0.72, 24.41], [-5.22, 2.35, 22.11], [-4.64, -0.89, 33.57], [-5.88, -1.96, 31.26], [-6.19, -0.35, 28.98], [-4.64, -0.89, 26.7], [-5.88, -1.97, 24.44], [-6.18, -0.41, 22.11], [-0.93, 2.33, 33.57], [-2.17, 1.25, 31.26], [-2.48, 2.86, 28.98], [-0.93, 2.33, 26.7], [-2.17, 1.25, 24.38], [-2.49, 2.88, 22.14], [-1.85, -0.35, 33.57], [-3.1, -1.43, 31.26], [-3.41, 0.18, 28.98], [-1.86, -0.35, 26.7], [-3.1, -1.42, 24.44], [-3.43, 0.15, 22.14], [-2.78, 4.47, 33.57], [-4.02, 3.39, 31.26], [-4.33, -2.5, 28.98], [-2.79, 4.47, 26.7], [-4.02, 3.4, 24.44], [-4.34, 4.99, 22.1], [-5.56, 3.93, 33.57], [-0.31, 6.61, 31.26], [-0.62, 0.72, 28.98], [-5.57, 3.93, 26.7], [-0.31, 6.6, 24.41], [-0.6, 0.7, 22.14]], "relaxed_positions_A": [[-4.33, 0.01, 6.75], [-2.16, 1.25, 8.25], [-4.32, 2.5, 10.57], [-2.16, 3.75, 12.06], [-2.16, 1.25, 14.32], [-4.33, 2.51, 15.85], [-4.33, 0.05, 17.99], [-2.17, 1.25, 19.68], [-6.49, -3.74, 6.75], [-4.33, -2.49, 8.25], [-6.49, -1.25, 10.57], [-4.33, 0.0, 12.06], [-4.33, 5.0, 14.32], [-6.48, -1.26, 15.85], [-0.04, -0.02, 18.01], [-4.33, 5.0, 19.37], [-2.16, 3.75, 6.75], [-6.49, 1.25, 8.25], [-2.16, -1.25, 10.57], [0.0, 7.5, 12.06], [-6.49, 1.25, 14.32], [-2.18, 6.24, 15.85], [-2.12, 3.72, 18.0], [0.0, 5.0, 19.72], [-6.5, 1.24, 33.71], [-1.25, 3.91, 31.4], [-1.56, 5.52, 29.12], [-0.01, 4.98, 26.83], [-1.24, 3.93, 24.51], [-1.59, 5.55, 22.19], [-3.72, 1.77, 33.71], [-4.96, 0.7, 31.4], [-5.27, 2.31, 29.12], [-3.72, 1.77, 26.83], [-4.96, 0.71, 24.51], [-5.23, 2.35, 22.2], [-4.65, -0.91, 33.71], [-5.89, -1.98, 31.4], [-6.2, -0.37, 29.12], [-4.65, -0.91, 26.83], [-5.88, -1.98, 24.53], [-6.18, -0.4, 22.2], [-0.93, 2.31, 33.71], [-2.18, 1.23, 31.4], [-2.49, 2.84, 29.12], [-0.94, 2.31, 26.83], [-2.17, 1.24, 24.5], [-2.48, 2.89, 22.21], [-1.86, -0.37, 33.71], [-3.1, -1.45, 31.4], [-3.42, 0.16, 29.12], [-1.87, -0.37, 26.83], [-3.11, -1.44, 24.52], [-3.43, 0.18, 22.2], [-2.79, 4.45, 33.71], [-4.03, 3.37, 31.4], [-4.34, -2.52, 29.12], [-2.8, 4.45, 26.83], [-4.02, 3.39, 24.53], [-4.33, 5.0, 22.15], [-5.57, 3.91, 33.71], [-0.32, 6.59, 31.4], [-0.63, 0.7, 29.12], [-5.58, 3.91, 26.83], [-0.32, 6.59, 24.51], [-0.6, 0.7, 22.21]], "largest_force_eV_per_A": 0.011}, "run_times": ["structure search with the learned potential PET-MAD and D3 (66 atoms): 88 s on 16 vCPUs (AMD EPYC).", "r²SCAN+rVV10 relaxation of a slab in our DFT code, 3 runs (24 to 66 atoms): 27 to 619 s each on 16 vCPUs (AMD EPYC, Intel Xeon).", "r²SCAN+rVV10 single point of a slab in our DFT code, 3 runs (24 to 66 atoms): 26 to 93 s each on 16 vCPUs (AMD EPYC)."]}